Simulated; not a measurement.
{"formula": "Rb2InBr5", "space_group": "I4mm", "property": "orbital make-up of the electronic states", "method": {"name": "r²SCAN+rVV10, with Löwdin's projections of the states", "program": "our DFT code", "known_error": "In our tests on 61 crystals, our DFT code and VASP agreed within 0.05 eV on a centre and 1 point on a share nine times in ten, but another choice of orbitals often changes a share by 10 to 60% of itself, and typically moves a centre by 0.1 eV, or by 0.3 for an early metal's d and 0.7 for a metal's p."}, "notes": ["Our DFT code projects the states on free atoms' orbitals, made orthogonal by Löwdin's method, and our own script averages over energy, so counts and shares are approximate.", "A shell's centre is the mean energy of the middle 80% of its filled states, over all its element's atoms, and its marks are the means around their 10% and 90% points. Its count includes its share of the bonds, so a formally empty shell has one too.", "Energies are from the valence-band top, and states are counted down to −17 eV. A shell may have gaps between its marks, so its centre is a mean and needn't be a level. Weight in a distant band can pull a mark far out, and the centre too.", "The shares of the highest filled and the lowest empty state are means over any states that are degenerate with them. Those within 0.3 eV can differ, since a flatter band nearby can outweigh that state.", "The rest of the states lies in shells that aren't named, such as most elements' outer s, or in no orbital, as between the atoms. Most metals' empty p shells aren't projected on, so their neighbours' counts and shares take in part of that weight.", "These states are calculated without spin–orbit coupling, which would split Br 4p, In 5p and Rb 4p.", "The remaining notes are on the crystal's structure and ground state.", "The gap of a halide in r²SCAN+rVV10 is typically 25 to 35% too narrow, by our tests."], "structure": {"cell": {"a": 7.907, "c": 9.653}, "sites": [["Rb", "4b", 0, 0.5, 0], ["In", "2a", 0, 0, 0.2066], ["Br", "2a", 0, 0, 0.9462], ["Br", "8c", 0.2313, 0.2313, 0.2581]], "relaxed_in": "r²SCAN+rVV10", "starting_structure": "a calculated one from the Alexandria database"}, "values": {"filled_shells": {"Rb 4p": {"electrons_per_atom": 6.0, "centre_eV": -9.55, "lower_mark_eV": -9.6, "upper_mark_eV": -9.5}, "In 5s": {"electrons_per_atom": 0.9, "centre_eV": -5.66, "lower_mark_eV": -14.0, "upper_mark_eV": -4.5}, "In 5p": {"electrons_per_atom": 1.5, "centre_eV": null, "lower_mark_eV": null, "upper_mark_eV": -1.8}, "Br 4p": {"electrons_per_atom": 5.5, "centre_eV": -1.3, "lower_mark_eV": -3.0, "upper_mark_eV": -0.3}}, "shares_within_0.3_eV_of_the_valence_band_top_percent": {"Br 4p": 98, "the rest": 1}, "shares_within_0.3_eV_of_the_conduction_band_bottom_percent": {"In 5s": 39, "Br 4p": 35, "In 5p": 4, "the rest": 21}, "shares_of_the_highest_filled_state_percent": {"Br 4p": 99, "the rest": 1}, "shares_of_the_lowest_empty_state_percent": {"In 5s": 38, "Br 4p": 33, "In 5p": 3, "the rest": 26}}, "ground_state": {"method": "r²SCAN+rVV10", "program": "our DFT code", "energy_above_hull_meV_per_atom": 49, "magnetic_order": "none"}, "notes_on_the_results": {"notes": ["Part of In 5p lies far down, among the s bands, which pull its lower mark down to −13.8 eV, and can pull its centre too, which comes out at −5.93 eV, so neither is given as a value.", "The highest energy at which Rb 4p holds most of the states is −9.50 eV, and the next band begins 4.45 eV above that."]}, "run_times": {"this_property": ["Our DFT code, r²SCAN+rVV10 single point with density of states (8 atoms, 5×5×5 k-mesh, 10×10×10 k-mesh for the density of states): 49 s on 16 vCPUs (Intel Xeon)."]}}